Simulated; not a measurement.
{"formula": "Ag3NbS4", "space_group": "Pmn2_1", "property": "spin–orbit splittings at the band edges", "method": {"name": "r²SCAN with spin–orbit coupling", "program": "dft", "known_error": "In our tests on 11 semiconductors with no atom heavier than tellurium, r²SCAN's split-off energies were typically 5% under the measured ones (in Carrier and Wei, arXiv:cond-mat/0403409), while its gaps are usually too narrow, and its spin splittings have had only one test against measurement (Sakano et al., arXiv:1205.3005)."}, "notes": ["The bands, and so the gap, were made self-consistent with spin–orbit coupling, with no atom moved.", "Coordinates of k are in the reciprocal axes of the conventional cell.", "The remaining notes are on the crystal's structure and ground state.", "r²SCAN puts Cu's and Ag's filled d levels too high, so such a compound's gap is typically 0.6 to 1.1 eV too narrow, and can close."], "values": {"r²SCAN_gap_without_the_coupling_eV": 1.44, "r²SCAN_gap_with_the_coupling_eV": 1.43, "valence_top_at": "zone-boundary point k = (0, 0.5, 0)", "conduction_bottom_at": "zone-boundary point k = (0.5, 0.5, 0.5)", "valence_spin_splitting_meV": 0, "valence_spin_splitting_coefficient_α_eV_Å": 0.12, "conduction_spin_splitting_meV": 0, "conduction_spin_splitting_coefficient_α_eV_Å": "under 0.05"}, "structure": {"cell": {"a": 7.915, "b": 6.957, "c": 6.803}, "sites": [["Ag", "2a", 0, 0.1535, 0], ["Ag", "4b", 0.2488, 0.3236, 0.4932], ["Nb", "2a", 0, 0.8235, 0.5136], ["S", "2a", 0, 0.1332, 0.6298], ["S", "2a", 0, 0.8257, 0.178], ["S", "4b", 0.2388, 0.6675, 0.6244]], "relaxed_in": "r²SCAN", "starting_structure": "a calculated one from the Open Quantum Materials Database"}, "ground_state": {"method": "r²SCAN", "program": "dft", "energy_above_hull_meV_per_atom": 9, "magnetic_order": "none"}, "notes_on_the_results": {"notes": ["Without the coupling, neither edge is a threefold level that lies clear of the other bands, so no split-off energy is given.", "Spins at the valence edge: the band's two branches lie within 1 meV of each other. Near the zone-boundary point k = (0, 0.5, 0) they part by 2αk, with a linear coefficient α of 0.12 eV Å along [1 0 0] and next to nothing across it. The spins keep mostly to one axis, along [0 1 0]. Their component along it makes up 92% of their squared length, with each direction of k weighted by its splitting squared. Rashba's pattern makes up 77% of the spins' squared length, with the same weights.", "Spins at the conduction edge: the band's two branches lie within 1 meV of each other. Near the zone-boundary point k = (0.5, 0.5, 0.5) they have no splitting that is linear in k, or one with a coefficient under 0.05 eV Å. The fit gives about 0.020, which is too small to be resolved here.", "The remaining notes are on the crystal's structure and ground state.", "The crystal lies 9 meV per atom above another structure of this formula, one built by analogy with a form of Cu₃NbS₄, in space group P-43m."]}, "run_times": {"this_property": ["r²SCAN+SOC single point with band energies (16 atoms, 36 k-points, with a search for the band edges over many further k-points): 99 s on 16 vCPUs (AMD EPYC)."]}}